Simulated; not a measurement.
{"formula": "KCeTe2", "space_group": "R-3m", "property": "relaxed structure and formation energy", "method": {"name": "r²SCAN+rVV10", "program": "dft", "known_error": "On compounds with a large volume per atom in our tests, it missed measured formation enthalpies by 0.06 eV per atom and volumes by 1.7% on average. Its competing phases and elements may have used any of our builds. Put on one zero, their energies agreed within 0.13 meV per atom in nine of ten, but about one magnetic run in fifty ended in another state."}, "notes": ["A learned potential took the relaxation's first steps, and DFT finished it. No distortion of lower symmetry was looked for, except any that an order of spins or orbitals brings, so the crystal may be unstable against one.", "The values with spin–orbit coupling rest on a further run, with no atom moved and the spins started along c. All the others leave it out.", "The hull is built from a list of measured and predicted phases of these elements, in the same method. Most of those were relaxed by a learned potential and then loosely by DFT, which in a few left the potential's cell as it was.", "The formation energy is relative to bcc K, fcc Ce and trigonal Te.", "Our list of phases has no other structure of this formula, so none was compared.", "r²SCAN leaves the 4f electron of trivalent Ce at the Fermi level, which can make an insulator a metal. A partly filled 4f shell has several states in r²SCAN, and a calculation can end in one that is up to 0.1 eV per atom above the lowest.", "Its gap is called direct or indirect in the zone of the magnetic cell, which is twice as large as the crystal's primitive cell and folds its bands.", "r²SCAN+rVV10 can choose the wrong magnetic order, or give one to a crystal that really has none.", "The moment on Ce is the spin alone, without the orbital moment, which opposes the spin and is usually larger."], "caution": "Some of these results are doubtful; see the notes after them.", "structure": {"cell": {"a": 4.645, "c": 24.211}, "sites": [["K", "3a", 0, 0, 0], ["Ce", "3b", 0, 0, 0.5], ["Te", "6c", 0, 0, 0.2395]], "relaxed_in": "r²SCAN+rVV10", "before_relaxation": {"source": "a calculated one from the Open Quantum Materials Database", "space_group": "R-3m", "cell": {"a": 4.697, "c": 24.849}, "sites": [["K", "3a", 0, 0, 0], ["Ce", "3b", 0, 0, 0.5], ["Te", "6c", 0, 0, 0.2384]]}}, "values": {"formation_energy_eV_per_atom": -1.667, "energy_above_hull_meV_per_atom": 0, "cohesive_energy_eV_per_atom": 4.24, "band_gap_eV": 1.0, "gap_is_direct": true, "least_direct_gap_eV": 1.0, "density_g_per_cm3": 4.78, "volume_Å3_per_atom": 37.71, "magnetic_order": "antiferromagnetic", "kind_of_order_is_decided_in_this_method": true, "net_moment_μB_per_formula_unit": 0.0, "formation_energy_with_spin_orbit_eV_per_atom": -1.659, "band_gap_with_spin_orbit_eV": 0.93, "dimensions_of_bonding": 3, "is_polar": false, "nearest_neighbours_Å": {"Ce–Te": 3.21, "K–Te": 3.51}, "neighbours": {"K": "6 Te at 3.51 Å [KTe₆ octahedron, angles 83 to 97°]", "Ce": "6 Te at 3.21 Å [CeTe₆ octahedron]", "Te": "3 Ce at 3.21 Å and 3 K at 3.51 Å"}, "lowest_mixture_of_other_formulas": [{"formula": "Ce2Te3", "space_group": "Pnma", "share_of_atoms": 0.625, "formation_energy_eV_per_atom": -1.74, "structure_is_from": "the Materials Project"}, {"formula": "K2Te", "space_group": "Fm-3m", "share_of_atoms": 0.375, "formation_energy_eV_per_atom": -1.205, "structure_is_from": "the Materials Project"}], "energy_above_that_mixture_meV_per_atom": -127}, "notes_on_the_results": {"notes": ["Through its 6 Te, Ce shares edges with 6 Ce. That count leaves out K.", "The relaxed crystal is itself among the listed phases, one built by analogy with a form of KNdTe₂.", "Beside the open 4f shell of trivalent Ce, the gap in r²SCAN+rVV10 usually opens at the 4f levels, and one of this size was typically a third of HSE06's in our tests."]}, "run_times": {"relaxation_and_ground_state": ["The learned potential PET-MAD, first guess at the structure, which DFT may not use (4 atoms): 12 s on 4 vCPUs (AMD EPYC).", "r²SCAN+rVV10 single point, 9 runs (spin-polarised): from 12 s to 5.6 min (both of those: 4 atoms, 196 k-points, light settings) on 4 vCPUs, summing to 16 min.", "r²SCAN+rVV10 single point, 2 runs (8 atoms, 196 k-points, spin-polarised, light settings): 15 to 24 s each on 16 vCPUs.", "r²SCAN+rVV10 relaxation, 5 runs (spin-polarised): from 35 s (8 atoms, 128 k-points, 2 steps) to 3.0 min (8 atoms, 80 k-points, 6 steps) on 16 vCPUs, summing to 7.1 min.", "r²SCAN+rVV10 single point (4 atoms, 338 k-points, light settings): 15 s on 4 vCPUs (Intel Xeon).", "r²SCAN+rVV10 single point, 2 runs (8 atoms, 100 k-points, spin-polarised, light settings): 11 to 12 s each on 16 vCPUs.", "r²SCAN+rVV10 single point with band energies, 2 runs (8 atoms, 128 k-points, spin-polarised): 43 s (bands at 25 k-points) and 55 s (bands at 85 k-points) on 16 vCPUs (Intel Xeon).", "r²SCAN+rVV10 single point with band energies (8 atoms, 25 k-points, bands at 10 k-points, spin-polarised): 67 s on 4 vCPUs (Intel Xeon).", "r²SCAN+rVV10+SOC single point with band energies (8 atoms, 25 k-points, bands at 10 k-points): 97 s on 16 vCPUs (Intel Xeon).", "Together these used 4.2 vCPU-hours."]}}